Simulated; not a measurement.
{"formula": "Ca3SiN", "space_group": "Pm-3m", "property": "electric field gradients and quadrupole couplings", "method": {"name": "r²SCAN", "program": "dft", "known_error": "In our tests on 74 crystals, none a known magnet or with a U, 83 quadrupole couplings lay typically 10% from the measured ones, but small ones can be far off, and in four salts with nearly degenerate d orbitals Fe's Mössbauer splittings were mostly 1.6 to 3 times too large."}, "notes": ["The gradients are for atoms at rest. Vzz is the tensor's principal value of largest size. A coupling is the size of eQVzz/h, for the isotope's tabulated quadrupole moment Q (Stone, IAEA, INDC(NDS)-0833, 2021).", "The gradients are those of the magnetic state, whose order, uneven filling of the orbitals or slight distortion can give a site a gradient or an asymmetry that the structure's symmetry forbids. Where it makes a site's atoms differ, the largest is given. An NQR line leaves out the hyperfine field of that order, which would split it."], "caution": "The crystal's structure or ground state is in some doubt; see the notes after the results.", "structure": {"cell": {"a": 4.786}, "sites": [["Ca", "3c", 0, 0.5, 0.5], ["Si", "1a", 0, 0, 0], ["N", "1b", 0.5, 0.5, 0.5]], "relaxed_in": "r²SCAN", "starting_structure": "a calculated one from the Alexandria database"}, "values": {"sites": {"Ca": {"Vzz_1e21_V_per_m2": -9.21, "asymmetry": 0.0, "Vzz_axis": "along ⟨100⟩ (towards a neighbouring N)", "isotope": "43Ca", "quadrupole_coupling_size_MHz": 9.09, "highest_NQR_line_MHz": 1.95}, "Si": {"Vzz_1e21_V_per_m2": 0.0}, "N": {"Vzz_1e21_V_per_m2": 0.0}}}, "ground_state": {"method": "r²SCAN", "program": "dft", "energy_above_hull_meV_per_atom": 78, "magnetic_order": "ferromagnetic"}, "notes_on_the_results": {"notes": ["Among the atoms of Ca, Vzz lies along 3 different directions.", "The remaining notes are on the crystal's structure and ground state.", "DFT often gives a metal weak moments that the real one lacks, so this one's may not be real."]}, "run_times": {"this_property": ["r²SCAN single point with electric field gradients, 2 runs (5 atoms, spin-polarised): 20 s (13×13×13 k-mesh) and 32 s (3,456 k-points) on 4 vCPUs (AMD EPYC)."]}}